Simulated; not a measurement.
{"property": "adsorption energy", "adsorbate": "Ru(dmbd)(CO)3", "adsorbate_name": "tricarbonyl(2,3-dimethylbutadiene)ruthenium", "adsorbate_formula": "C9H10O3Ru", "surface": "Mo(110), with half a layer of O in threefold hollows (2×1)", "series": ["Adsorption of compounds of Ru on Mo(110), with half a layer of O in threefold hollows (2×1), changing the ligands", "Adsorption of Ru(dmbd)(CO)3 on metals with adsorbed O, changing the metal, with its usual cover of O", "Adsorption of Ru(dmbd)(CO)3 on the metals, nitrides and oxides that meet in selective deposition, changing the surface"], "definition": "The energy of the slab with one adsorbate, less those of the relaxed clean slab and the free adsorbate, so that a negative one means binding. It has no zero-point, thermal or spin–orbit term.", "method": "Plane-wave PAW DFT, with a dipole correction and Gaussian smearing of 0.2 eV, extrapolated to none. r²SCAN+rVV10 relaxed the slabs at a cutoff of 570 eV with a Γ-centred 3×3 mesh. rev-vdW-DF2 and vdW-DF2 each relaxed the lowest structure and its references again, with no search of its own (so a looser form may be lower in it) and with the slab scaled to its own lattice, at 510 eV (570 for vdW-DF2). The free adsorbate is in a box, at Γ with 0.01 eV of smearing, relaxed from a conformer that the learned potential OrbMol chose. The DFT code's cutoffs are the middle of a smooth edge, and its single points have its search for lower electronic states. The slab's runs have no spin, and that with the adsorbate was tested for a magnetic state.", "slab": "The slab was cut from the bulk crystal, with 4 atomic layers. The lowest 2 are held at the bulk's places. Its cell has 64 Mo and 8 O, and one adsorbate on one side, which is 0.89 per nm².", "search": "The learned potential PET-MAD with D3 and another learned potential proposed poses from 240 starts and 48 further moves. DFT took a few steps in 16 trials, and went on to relax 7. The search was for the whole molecule, and didn't look for its reactions, whose products may lie much lower. One of DFT's starts was a structure from a separate study on the same slab. A further search with PET-MAD, from 80 more starts, let the molecule's ligands slip on its metal, and DFT's trials include its best whole poses. Starts were put in contact, so a barrier may lie between the gas and a structure here.", "known_errors": "This sort of face wasn't checked against measurements. On others r²SCAN+rVV10 mostly bound small adsorbates too strongly, with mean errors of 23% for atoms, radicals and CO on bare metals, 31% for other molecules there and 41% on bare conducting compounds. Against the RPA on its own structures, on Cu, Ru, Mo and TiN, r²SCAN+rVV10 bound molecules more strongly by 0.42 eV on average (44%, in 38 cases), and atoms and radicals by 0.45 eV (12%, in 17). rev-vdW-DF2 did so by 21% and 13%. In 70 random cases, two searches that were at least as thorough as this one differed by over 0.05 eV in five (by up to 1.2 eV, or about 50%), and in a sixth only one of them found a minimum with the molecule whole. So a lower structure is missed in a few per cent or more. In 25 cases, 1.3 to 2 times the area moved the energy by 0.02 eV on average (1%), and 0.19 at most. On ten metallic faces two more held layers moved CO's and O's energies by 0.06 eV on average (2%), and by 0.13 at most.", "notes": ["The pattern of O is borrowed from W(110)."], "adsorption_energy_eV": {"r²SCAN+rVV10": -2.36, "rev-vdW-DF2": -2.01, "vdW-DF2": -0.49}, "agreement": "The 3 functionals agree on the sign. They span 1.87 eV, or 79% of r²SCAN+rVV10's value.", "in_r²SCAN+rVV10": {"geometry": {"about": "A bond here is a distance within 0.4 Å of the sum of two covalent radii, or 0.3 Å with H.", "binding": "1 of its C is bonded to 3 Mo of the surface; 1 of its C is bonded to 2 Mo of the surface; its Ru is bonded to 1 Mo of the surface; 1 of its O is bonded to 2 Mo of the surface; 1 of its O is bonded to 1 Mo of the surface. Within the slab 4 Mo–O bonds opened and 4 Mo–O bonds formed.", "bonds_to_the_surface": {"adsorbate C (which had bonds to 1 O and 1 Ru) to surface Mo (which had 1 O among its neighbours)": {"ang": [2.07, 2.1], "bond_index_ICOBI": [0.71, 0.67]}, "adsorbate Ru (which had bonds to 7 C) to surface Mo (which had 2 O among its neighbours)": {"ang": [2.87], "bond_index_ICOBI": [0.28]}, "adsorbate O (which had bonds to 1 C) to surface Mo (which had 2 O among its neighbours)": {"ang": [2.15, 2.29], "bond_index_ICOBI": [0.31, 0.25]}, "adsorbate C (which had bonds to 1 O and 1 Ru) to surface Mo (which had 2 O among its neighbours)": {"ang": [2.29, 2.33, 2.33], "bond_index_ICOBI": [0.27, 0.29, 0.35]}, "adsorbate O (which had bonds to 1 C) to surface Mo (which had 1 O among its neighbours)": {"ang": [2.2], "bond_index_ICOBI": [0.34]}}, "height_of_its_lowest_C_over_the_outermost_O_ang": 0.34, "its_most_changed_bonds_free_and_adsorbed_ang": {"C–O": [[1.147, 1.343], [1.146, 1.239], [1.144, 1.143]], "Ru–C": [[1.911, 2.09], [1.91, 2.058], [2.214, 2.284], [2.213, 2.281]], "C–C": [[1.438, 1.424], [1.438, 1.428], [1.499, 1.492], [1.499, 1.494]]}, "largest_move_in_the_slab_but_for_H_ang": {"O": 1.25}, "shortest_distance_to_its_periodic_images_ang": 4.56}, "parts_of_the_energy_eV": {"straining_the_slab": 0.82, "straining_the_adsorbate": 3.55, "between_its_periodic_images_without_the_slab": -0.01, "joining_the_two_in_those_shapes": -6.72}, "rVV10's_term_within_the_whole_eV": -1.13, "bader_charges_e": {"net_on_the_adsorbate's_atoms": -1.44, "at_its_closest_bonds_before_and_after": {"adsorbate Ru (which had bonds to 7 C)": [0.87, 0.7], "surface Mo (which had 1 O among its neighbours)": [0.37, 0.58], "adsorbate C (which had bonds to 1 O and 1 Ru)": [0.99, -0.11], "adsorbate O (which had bonds to 1 C)": [-1.2, -1.14]}}, "dipole_of_the_free_adsorbate_debye": 3.46, "work_function_clean_and_covered_eV": [5.17, 4.36], "d_band_centre_of_the_clean_site_from_the_fermi_level_eV": {"Mo": -0.37}, "other_relaxed_structures": [{"binding": "1 of its C is bonded to 3 Mo of the surface; 1 of its C is bonded to 2 Mo of the surface; 1 of its O is bonded to 2 Mo of the surface; 1 of its O is bonded to 1 Mo of the surface.", "closest_bonds": ["adsorbate C (which had bonds to 1 O and 1 Ru) to surface Mo (which had 2 O among its neighbours), 2.17 Å", "adsorbate C (which had bonds to 1 O and 1 Ru) to surface Mo (which had 2 O among its neighbours), 2.22 Å"], "energy_from_the_same_zero_eV": -1.68}, {"binding": "Its Ru is bonded to 1 Mo and 1 O of the surface; 2 of its C are each bonded to 3 Mo of the surface; 2 of its O are each bonded to 2 Mo of the surface.", "closest_bonds": ["adsorbate Ru (which had bonds to 7 C) to surface Mo (which had 1 O among its neighbours), 2.71 Å", "adsorbate C (which had bonds to 1 O and 1 Ru) to surface Mo (which had 1 O among its neighbours), 2.06 Å"], "energy_from_the_same_zero_eV": -1.6}, {"binding": "Its H is near enough to the surface's Mo for a long or partial bond.", "closest_bonds": ["adsorbate H (which had bonds to 1 C) to surface Mo (which had 1 O among its neighbours), 2.48 Å"], "energy_from_the_same_zero_eV": -0.94}, {"binding": "It is split into C8H10O2Ru (bonded to the surface's Mo and O) and CO (bonded to the surface's Mo). Within the adsorbate 1 Ru–C bond opened.", "energy_from_the_same_zero_eV": -2.0}], "structure": {"about": "In Å, from the slab's nearest atom, with z along the outward normal.", "cell_ang": [[10.891, 0.0, 0.0], [-3.63, 10.268, 0.0], [0.0, 0.0, 29.0]], "adsorbate": ["Ru -1.47 0.46 2.66", "C -1.01 -0.88 4.36", "C 0.18 -0.11 4.14", "C 1.49 -0.78 3.90", "C 0.02 1.31 4.18", "C 1.16 2.25 3.95", "C -1.29 1.80 4.44", "H -0.95 -1.94 4.14", "H -1.69 -0.62 5.16", "H 1.35 -1.78 3.49", "H 2.13 -0.22 3.23", "H 2.00 -0.87 4.86", "H 1.68 2.39 4.91", "H 0.80 3.22 3.62", "H 1.88 1.88 3.23", "H -1.46 2.86 4.30", "H -1.91 1.35 5.21", "C -0.95 -1.12 1.46", "O -0.55 -2.38 1.73", "C -2.19 2.22 1.81", "O -3.12 2.95 2.18", "C -3.23 0.16 3.25", "O -4.23 0.00 3.77"], "nearest_atoms_of_the_slab": ["Mo 0.00 0.00 0.00", "Mo -0.96 2.36 0.12", "Mo -1.74 -2.73 -0.02", "Mo 0.85 -2.77 0.08", "Mo -3.58 2.42 0.00", "Mo -2.62 -0.21 0.12", "O 1.56 0.76 1.12", "O 0.55 3.30 1.14", "O 2.32 -1.86 1.13", "O -4.22 -1.07 1.15", "O -5.08 1.52 1.11", "O -3.21 -3.59 1.12", "O -5.90 4.13 1.11", "Mo -4.49 4.92 -0.06", "Mo 1.91 2.37 -0.07", "Mo -1.88 5.09 -0.08", "Mo 2.82 -0.25 -0.06", "Mo -0.89 -1.43 -2.23", "O -0.42 5.84 1.10"]}}, "as_the_other_functionals_relaxed_it": {"rev-vdW-DF2": {"lattice_longer_by_percent": 0.1, "bond_from_its_C_to_Mo_ang": 2.08}, "vdW-DF2": {"lattice_longer_by_percent": 2.7, "binding": "1 of its C is bonded to 3 Mo of the surface; 1 of its C is bonded to 2 Mo of the surface; 1 of its O is bonded to 2 Mo of the surface; 1 of its O is bonded to 1 Mo of the surface. Within the slab 4 Mo–O bonds opened and 4 Mo–O bonds formed.", "bond_from_its_C_to_Mo_ang": 2.13}}, "orbital_levels_from_the_vacuum_eV": {"about": "An empty level within 1.2 eV of the vacuum is left out.", "r²SCAN+rVV10": {"free_adsorbate": {"highest_filled": -5.77, "lowest_empty": -1.55}}}, "runs_below": "They are those on the slab with its adsorbate, and any that ran out of memory. The references' had like inputs, and are left out with their warnings. The first steps were stopped after six on purpose, which the DFT code can call a failure.", "run_times": ["relaxations with a learned potential, and not DFT (95 atoms): 50 s on one shared H100.", "search for poses with the learned potential PET-MAD-S 1.6.0 and D3, 2 runs (95 atoms): 903 to 1,024 s each on 16 vCPUs (AMD EPYC, Intel Xeon).", "r²SCAN+rVV10 first steps from several poses in the DFT code, 5 runs (95 atoms): 539 to 4,360 s each on 8 vCPUs (AMD EPYC, Intel Xeon).", "r²SCAN+rVV10 relaxation, 9 runs (95 atoms): 810 to 1,996 s each on 8 vCPUs (AMD EPYC).", "r²SCAN+rVV10 single point, 5 runs (95 atoms): 191 to 1,106 s each on 16 vCPUs (AMD EPYC).", "run in the DFT code that needed more memory, 2 runs: 121 to 353 s each on 8 vCPUs (AMD EPYC).", "rev-vdW-DF2 relaxation (95 atoms): 452 s on 8 vCPUs (AMD EPYC).", "rev-vdW-DF2 single point (95 atoms): 81 s on 16 vCPUs (AMD EPYC).", "vdW-DF2 relaxation (95 atoms): 642 s on 16 vCPUs (Intel Xeon).", "vdW-DF2 single point (95 atoms): 122 s on 16 vCPUs (AMD EPYC)."]}